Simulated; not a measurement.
{"formula": "BaAl2O4", "space_group": "P2_12_12_1", "property": "large polarons", "method": {"name": "r²SCAN, by Fröhlich's model and Feynman's solution of it, from the band masses, the Born charges and the vibrations at Γ", "program": "dft", "known_error": "In our tests on six simple semiconductors and halides, the electrons' coupling lay within 20% of the value that follows from measurements in five (listed by Devreese, arXiv:cond-mat/0004497) and was half of it in CuCl (whose measured phonon we took from memory), and holes, edges of d or f bands and compounds of Pb, Bi or Po weren't tested."}, "notes": ["Masses are in electron masses, at the polar phonons' energy from each band edge, and α is the Fröhlich coupling. The model leaves out short-range forces, which can trap a carrier whatever its α.", "Here k is in the reciprocal vectors of the cell that is given.", "The remaining notes are on the crystal's structure and ground state.", "The gap in r²SCAN is typically 20 to 30% too narrow, by our tests."], "caution": "Some of these results are doubtful; see the notes after them.", "structure": {"cell": {"a": 5.226, "b": 8.827, "c": 9.04}, "sites": [["Ba", "4a", 0.0042, 0.004, 0.2523], ["Al", "4a", 0.0122, 0.3086, 0.9183], ["Al", "4a", 0.0154, 0.6993, 0.9166], ["O", "4a", 0.0705, 0.5038, 0.9209], ["O", "4a", 0.1416, 0.7634, 0.7482], ["O", "4a", 0.1826, 0.7734, 0.069], ["O", "4a", 0.1855, 0.775, 0.429]], "relaxed_in": "r²SCAN", "starting_structure": "a guess, made by putting other elements into another crystal's structure, and relaxing or resizing it with learned potentials"}, "values": {"electron_frohlich_coupling": null, "electron_polaron_binding_meV": null, "electron_polaron_mass_m_e": null, "hole_frohlich_coupling": null, "hole_polaron_binding_meV": null, "hole_polaron_mass_m_e": null, "mean_longitudinal_polar_phonon_meV": null}, "ground_state": {"method": "r²SCAN", "program": "dft", "energy_above_hull_meV_per_atom": 0, "magnetic_order": "none"}, "notes_on_the_results": {"notes": ["A polar vibration is so soft that the coupling depends on small errors in the forces. The lowest polar one lies at 22 cm⁻¹, and its kinetic energy is 80% O and 11% Ba. Adding (2.5 meV)² to the square of each vibration's energy changes the coupling by more than our limit of 8%.", "ε∞ is 2.86 and ε₀ is too large to be sure of, and 1/ε∞ − 1/ε₀, as a mean over directions, is 0.293. The longitudinal polar modes that screen most lie between 5 and 116 meV. One mean stands for them only roughly. Of all this, only ε∞ counts as a value.", "Electrons, at Γ: the conductivity mass is 0.46, and α uses ⟨√m⟩² = 0.46. Summed over the polar modes, α is 4.79, and with a mean phonon of 31 meV the length √(ħ/2mω) is 16.3 Å. The polaron is bound by 161 meV, and its mass is 1.6. None of these numbers for the electrons counts as a value, since they rest on that soft vibration.", "Holes, at a point near k = (0.4, 0, 0): the conductivity mass is 3.3, and α uses ⟨√m⟩² = 4.5. Summed over the polar modes, α is 15.48, and with a mean phonon of 31 meV the length √(ħ/2mω) is 5.2 Å. The polaron is bound by 862 meV, and its mass is 4300. By direction and band, the masses run from about 1.7 to 10 or more, so one mass stands for them only roughly. The polaron's binding and mass are unsure, since so strongly coupled a carrier may well trap itself and hop, which a large polaron's model doesn't describe. None of these numbers for the holes counts as a value, since they rest on that soft vibration, and since in r²SCAN another valley at a point near k = (0, 0.33, 0), or a flat stretch of the band, lies within 0.05 eV of their edge, and the model leaves that out.", "The lowest vibration at Γ, at 22 cm⁻¹, is too near zero to tell whether the crystal would distort.", "The remaining notes are on the crystal's structure and ground state.", "The crystal's relaxation began in space group P2_1 with 28 atoms in the primitive cell, and ended within 0.03 Å of the higher symmetry of space group P2_12_12_1."]}, "run_times": {"this_property": ["r²SCAN DFPT Γ-point phonons, permittivity and Born charges with their ground state (28 atoms, 24 k-points, further k-points of its own for the field's response): 51 s on 16 vCPUs (AMD EPYC).", "r²SCAN single point with band energies, 5 runs (28 atoms, 24 k-points): from 11 s (bands at 10 k-points) to 73 s (bands at 196 k-points) on 16 vCPUs, summing to 2.5 min.", "Together these used 53 vCPU-minutes."]}}